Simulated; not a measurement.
{"formula": "AlTiTaO6", "space_group": "P-31c", "property": "electric field gradients and quadrupole couplings", "method": {"name": "r²SCAN", "program": "dft", "known_error": "In our tests on 74 crystals, 83 quadrupole couplings of various elements lay typically 10% from the measured ones, and within 25% four times in five, though small ones can be far off."}, "notes": ["The gradients are for atoms at rest. Vzz is the tensor's principal value of largest size. A coupling is the size of eQVzz/h, for the isotope's tabulated quadrupole moment Q (Stone, IAEA, INDC(NDS)-0833, 2021).", "Spin–orbit coupling is left out, which can move the gradients at and beside Ta. In our tests it moved some heavy elements' by next to nothing, and Bi's in Bi₂Se₃ by over half.", "The remaining notes are on the crystal's structure and ground state.", "The gap in r²SCAN is typically 20 to 30% too narrow, by our tests."], "structure": {"cell": {"a": 4.872, "c": 8.792}, "sites": [["Al", "2c", "1/3", "2/3", 0.25], ["Ti", "2d", "2/3", "1/3", 0.25], ["Ta", "2b", 0, 0, 0], ["O", "12i", 0.008, 0.3393, 0.1312]], "relaxed_in": "r²SCAN", "starting_structure": "a calculated one from the Alexandria database"}, "values": {"sites": {"Al": {"Vzz_1e21_V_per_m2": 0.176, "asymmetry": 0.0, "Vzz_axis": "along c", "isotope": "27Al", "quadrupole_coupling_size_MHz": 0.623, "highest_NQR_line_MHz": 0.187}, "Ti": {"Vzz_1e21_V_per_m2": 1.81, "asymmetry": 0.0, "isotope": "49Ti", "quadrupole_coupling_size_MHz": 10.8, "highest_NQR_line_MHz": 2.32}, "Ta": {"Vzz_1e21_V_per_m2": -5.39, "asymmetry": 0.0, "isotope": "181Ta", "quadrupole_coupling_size_MHz": 413, "highest_NQR_line_MHz": 88.6}, "O": {"Vzz_1e21_V_per_m2": -3.49, "asymmetry": 0.79, "isotope": "17O", "quadrupole_coupling_size_MHz": 2.16, "highest_NQR_line_MHz": 0.592}}}, "ground_state": {"method": "r²SCAN", "program": "dft", "energy_above_hull_meV_per_atom": 52, "magnetic_order": "none"}, "notes_on_the_results": {"notes": ["By Löwdin's projections, Al's p orbital along the axis of Vzz holds 0.43 electrons, and the two across it 0.45 each on average. These counts move charge from anions to cations, so they compare only between sites with like neighbours, and to about 0.03 electron. In our tests an imbalance of under 0.2 electron followed the gradient poorly.", "The remaining notes are on the crystal's structure and ground state.", "Another structure of this formula, one from the Materials Project in space group P4_2nm, lies 27 meV per atom below the crystal."]}, "run_times": {"this_property": ["r²SCAN single point with electric field gradients (18 atoms, 320 k-points): 8 s on 4 vCPUs (AMD EPYC).", "r²SCAN single point (18 atoms, 320 k-points): 15 s on 4 vCPUs (AMD EPYC).", "Together these used 92 vCPU-seconds."]}}